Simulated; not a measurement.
{"formula": "BiHP4O12", "space_group": "P-1", "property": "refractive index and optical absorption", "method": {"name": "r²SCAN by independent particles, moved to HSE06's gap, without excitons, local fields, phonons or spin–orbit coupling", "program": "dft", "known_error": "In our tests on 54 crystals with direct gaps over 1.2 eV, it missed the refractive index measured below the gap by 3% on average, while Abbe numbers were about a quarter too high, and absorption near the edge was often only half the measured."}, "notes": ["If p, d or f levels of Bi form a band edge, spin–orbit coupling mixes them, which can brighten a weak or forbidden transition, though not one that parity forbids, and can shrink the spread between polarisations.", "The onsets share the error of HSE06's gap. In our tests on 56 compounds of Tl, Pb or Bi, HSE06 without spin–orbit coupling missed the measured gap by 0.5 eV on average, and was usually too wide.", "Coordinates of k are in the reciprocal axes of the conventional cell.", "The remaining notes are on the crystal's structure and ground state.", "With spin–orbit coupling a gap in r²SCAN is usually too narrow, so it needn't be nearer the real one than the gap without."], "caution": "Some of these results are doubtful; see the notes after them.", "values": {"refractive_index_at_long_wavelengths": 1.68, "electronic_permittivity": 2.82, "refractive_index_at_589_nm": 1.7, "refractive_index_at_589_nm_by_polarisation": {"at 35° from a": 1.68, "at 45° from b": 1.69, "at 50° from b": 1.72}, "birefringence_at_long_wavelengths": 0.038, "birefringence_at_589_nm": 0.039, "abbe_number": 54, "onset_of_direct_absorption_at_1_per_μm_eV": 6.72, "onset_above_band_gap_eV": 0.03, "onset_of_direct_absorption_at_10_per_μm_eV": 6.82, "direct_absorption_at_589_nm_per_μm": 0, "efficiency_of_an_ideal_solar_cell_0.5_μm_thick_by_direct_absorption_percent": 0.0}, "structure": {"cell": {"a": 7.106, "b": 8.645, "c": 8.877, "alpha": 98.75, "beta": 112.02, "gamma": 107.86}, "sites": [["Bi", "2i", 0.0966, 0.2636, 0.261], ["H", "2i", 0.482, 0.8579, 0.7583], ["P", "2i", 0.0795, 0.3855, 0.6599], ["P", "2i", 0.2073, 0.1921, 0.893], ["P", "2i", 0.3884, 0.7104, 0.42], ["P", "2i", 0.4304, 0.8708, 0.1591], ["O", "2i", 0.0416, 0.0305, 0.7563], ["O", "2i", 0.1125, 0.5678, 0.696], ["O", "2i", 0.1734, 0.3156, 0.5547], ["O", "2i", 0.1709, 0.3526, 0.8421], ["O", "2i", 0.1793, 0.7372, 0.4252], ["O", "2i", 0.1927, 0.8009, 0.0421], ["O", "2i", 0.2414, 0.2122, 0.0716], ["O", "2i", 0.3226, 0.5407, 0.3012], ["O", "2i", 0.4331, 0.9385, 0.8092], ["O", "2i", 0.4429, 0.2393, 0.3985], ["O", "2i", 0.4494, 0.2286, 0.9026], ["O", "2i", 0.4783, 0.8585, 0.3452]], "relaxed_in": "r²SCAN", "starting_structure": "a measured one from the Crystallography Open Database"}, "ground_state": {"method": "r²SCAN", "program": "dft", "energy_above_hull_meV_per_atom": 0, "magnetic_order": "none"}, "notes_on_the_results": {"notes": ["Every transition is moved up by 0.93 eV, which makes the least direct gap 6.72 eV, as in HSE06. The band gap in HSE06 is 6.69 eV, and without phonons nothing is absorbed between the two.", "The transition across r²SCAN's least direct gap, at a point near k = (0.24, 0.1, 0.13), is weak: its Kane energy 2|p|²/m is 0.84 eV, as a mean over polarisations. The first transition at that point whose mean Kane energy is 1 eV or more lies 0.65 eV higher.", "Some polarisation reaches 1 per μm at 6.72 eV, and at 6.83 eV all of them do, a spread of 0.11 eV. The first polarisation lies nearly perpendicular to the bc plane and the last at 10° from b, 87° apart.", "Up to 14 eV, the mean ε₂, smoothed, has peaks of 3.2 at 7.8 eV and 3.2 at 11.3 eV.", "Spin–orbit coupling, which is left out, narrows the least direct gap by 1.14 eV, and may move the onsets by as much.", "The remaining notes are on the crystal's structure and ground state.", "Without spin–orbit coupling, a wide gap in r²SCAN of an oxide of Bi is typically within about 10% of the measured edge of absorption."]}, "run_times": {"this_property": ["HSE06 single point with band energies (36 atoms, 12 k-points, bands at 8 k-points): 45 s on 16 vCPUs (AMD EPYC).", "r²SCAN single point with independent-particle optics, 2 runs (36 atoms, 36 k-points): 43 s (1 k-point for the optics, 71 empty bands) and 5.0 min (108 empty bands) on 16 vCPUs.", "Together these used 1.7 vCPU-hours."]}}